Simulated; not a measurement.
{"formula": "C14H10F2N2", "space_group": "P2_1/c", "property": "refractive index and optical absorption", "method": {"name": "r²SCAN+rVV10 by independent particles, moved to HSE06's gap, without excitons, local fields, phonons or spin–orbit coupling", "program": "dft", "known_error": "In our tests on three crystals of molecules or rare-gas atoms the refractive index was 6 to 9% too high, partly because their relaxed cells are denser than the measured ones."}, "notes": ["Local fields, which are strong in a molecule or a molecular ion, would lower the index most along its bonds, and can halve the birefringence.", "The onsets rest on HSE06's gap, which is too narrow in such crystals, and leave out excitons, which lower a real edge and so take back much of that error, or reverse it. In our two tests, that gap lay 0.3 and 0.4 eV above the measured edge of absorption.", "The remaining notes are on the crystal's structure and ground state.", "In a crystal of molecules, the gap in r²SCAN+rVV10 was typically 35 to 45% narrower than by G₀W₀ in our tests."], "values": {"refractive_index_at_long_wavelengths": 1.95, "electronic_permittivity": 3.81, "refractive_index_at_589_nm": 2.12, "refractive_index_at_589_nm_by_polarisation": {"at 33° from a": 1.54, "at 33° from c": 2.14, "along b": 2.55}, "birefringence_at_long_wavelengths": 0.753, "birefringence_at_589_nm": 1.014, "abbe_number": 5.8, "onset_of_direct_absorption_at_1_per_μm_eV": 3.07, "onset_above_band_gap_eV": 0.0, "onset_of_direct_absorption_at_10_per_μm_eV": 3.12, "direct_absorption_at_589_nm_per_μm": 0, "efficiency_of_an_ideal_solar_cell_0.5_μm_thick_by_direct_absorption_percent": 3.8}, "structure": {"cell": {"a": 3.684, "b": 13.521, "c": 10.727, "beta": 90.34}, "sites": [["C", "4e", 0.0641, 0.1695, 0.2648], ["C", "4e", 0.107, 0.2298, 0.7848], ["C", "4e", 0.1842, 0.1061, 0.3573], ["C", "4e", 0.2731, 0.1939, 0.8936], ["C", "4e", 0.3223, 0.0882, 0.9084], ["C", "4e", 0.3457, 0.1382, 0.4671], ["C", "4e", 0.3924, 0.2387, 0.4842], ["H", "4e", 0.0601, 0.64, 0.3193], ["H", "4e", 0.0127, 0.1777, 0.7148], ["H", "4e", 0.2139, 0.0399, 0.8356], ["H", "4e", 0.4342, 0.0851, 0.5364], ["H", "4e", 0.4782, 0.7335, 0.4321], ["N", "4e", 0.4913, 0.0511, 0.0028], ["F", "4e", 0.1408, 0.0074, 0.3406]], "relaxed_in": "r²SCAN+rVV10", "starting_structure": "a measured one from the Crystallography Open Database"}, "ground_state": {"method": "r²SCAN+rVV10", "program": "dft", "energy_above_hull_meV_per_atom": 338, "magnetic_order": "none"}, "notes_on_the_results": {"notes": ["Every transition is moved up by 0.67 eV, which makes the least direct gap 3.07 eV, as in HSE06. That is also its band gap.", "The transition across r²SCAN+rVV10's least direct gap, at Γ, is allowed: its Kane energy 2|p|²/m is 1.69 eV, as a mean over polarisations.", "Some polarisation reaches 1 per μm at 3.07 eV, and at 3.63 eV all of them do, a spread of 0.56 eV. The first polarisation lies along b and the last at 26° from a, 90° apart.", "Up to 10 eV, the mean ε₂, smoothed by 0.1 eV, has 6 peaks, of which the lowest in energy and the most prominent are 6.9 at 3.3 eV, 2.4 at 4.7 eV, 5.4 at 6.1 eV and 1.7 at 7.7 eV.", "Sunlight (AM1.5G) offers 1.5 mA/cm² above the band gap of 3.07 eV, of which a film 500 nm thick on a mirror, with no reflection at its front, absorbs 1.5. With only the radiative loss of a perfect absorber with that gap, a film's efficiency would be 3.8%.", "The remaining notes are on the crystal's structure and ground state.", "Its volume ends 8% smaller than in the measured structure from which it began. The calculation leaves out thermal and zero-point expansion."]}, "run_times": {"this_property": ["HSE06 single point with band energies (56 atoms, 24 k-points, bands at 6 k-points): 31 s on 32 vCPUs (AMD EPYC).", "r²SCAN+rVV10 single point with independent-particle optics (56 atoms, 40 k-points, 20-point k-mesh for the optics, 222 bands, k·p interpolation between the k-points): 31 s on 16 vCPUs (AMD EPYC).", "r²SCAN+rVV10 single point with independent-particle optics (56 atoms, 40 k-points, 1 k-point for the optics, 72 empty bands): 23 s on 16 vCPUs (AMD EPYC).", "Together these used 31 vCPU-minutes."]}}